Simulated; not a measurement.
{"formula": "Rh2O3", "space_group": "Pbcn", "property": "electric field gradients and quadrupole couplings", "method": {"name": "r²SCAN", "program": "dft", "known_error": "In our tests on 74 crystals, 83 quadrupole couplings of various elements lay typically 10% from the measured ones, and within 25% four times in five, though small ones can be far off."}, "notes": ["The gradients are for atoms at rest. Vzz is the tensor's principal value of largest size. A coupling is the size of eQVzz/h, for the isotope's tabulated quadrupole moment Q (Stone, IAEA, INDC(NDS)-0833, 2021). A site's number counts its element's sites in the structure's order.", "The remaining notes are on the crystal's structure and ground state.", "The measured crystal that matches it was made under high pressure, and may be only metastable at normal pressure."], "caution": "Some of these results are doubtful; see the notes after them.", "structure": {"cell": {"a": 7.265, "b": 5.182, "c": 5.389}, "sites": [["Rh", "8d", 0.1063, 0.2497, 0.0308], ["O", "4c", 0, 0.5511, 0.25], ["O", "8d", 0.1512, 0.1063, 0.3871]], "relaxed_in": "r²SCAN", "starting_structure": "a measured one from the Crystallography Open Database"}, "values": {"sites": {"Rh": {"Vzz_1e21_V_per_m2": -2.96, "asymmetry": 0.92}, "O1": {"Vzz_1e21_V_per_m2": -5.79, "asymmetry": 0.34, "Vzz_axis": "at 76° to its shortest bond (to Rh)", "isotope": "17O", "quadrupole_coupling_size_MHz": 3.58, "highest_NQR_line_MHz": 1.05}, "O2": {"Vzz_1e21_V_per_m2": -4.28, "asymmetry": 0.24, "Vzz_axis": "at 84° to its shortest bond (to Rh)", "isotope": "17O", "quadrupole_coupling_size_MHz": 2.65, "highest_NQR_line_MHz": 0.786}}}, "ground_state": {"method": "r²SCAN", "program": "dft", "energy_above_hull_meV_per_atom": 0, "magnetic_order": "none"}, "notes_on_the_results": {"notes": ["By Löwdin's projections, O1's p orbital along the axis of Vzz holds 1.71 electrons, and the two across it 1.58 each on average; O2's p orbital along the axis of Vzz holds 1.69 electrons, and the two across it 1.59 each on average. These counts move charge from anions to cations, so they compare only between sites with like neighbours, and to about 0.03 electron. So small an imbalance says little about the gradient.", "Where the asymmetry is near 1, Vzz's sign and axis say little.", "The remaining notes are on the crystal's structure and ground state.", "In our tests on compounds of Rh, Ir, Pd, Pt or Au with oxygen or a halogen, so narrow a gap in r²SCAN was typically 45 to 65% narrower than HSE06's, which may itself be too wide."]}, "run_times": {"this_property": ["r²SCAN single point with electric field gradients (20 atoms, 200 k-points): 8 s on 4 vCPUs (AMD EPYC).", "r²SCAN single point (20 atoms, 200 k-points): 25 s on 4 vCPUs (AMD EPYC).", "Together these used 2.2 vCPU-minutes."]}}